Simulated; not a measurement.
{"material": "amorphous SiO₂/largely crystalline HfO₂ with an oxide layer of 50% B and 50% Ra", "family": "dipole layers between amorphous silica and largely crystalline hafnia", "design": {"dopant": "Ra", "codopant": "B", "share": 50}, "added_cations_1e14_per_cm2": {"B": 3.63, "Ra": 3.63}, "method": "Learned potentials made this structure. NEP89 quenched the two films, and PET-MAD relaxed them, and then, with every mass set to 25 u, melted the middle of the stack at 5000 K, held it at 3200 K for 4.5 ps, cooled it to 1400 K in 9 ps and then to 100 K, and relaxed it. r²SCAN at 500 eV (PAW, Γ point, dipole correction) then relaxed it for up to 12 steps, towards 0.12 eV/Å. Atoms tagged 0 stayed where the potentials put them, and those tagged 2 moved as one body. The undoped stacks' and crystalline oxides' values were calculated beforehand in the DFT code, with the same PAW files. A threshold shift is the vacuum step of a blank, which is the same stack with a layer of HfO₂, less this stack's.", "check_against_measurements": "This method missed its check: for six elements, differences between mean shifts were 0.32 V off, where 0.25 was allowed and predicting no change gives 0.44. That supports a large change's direction, and not its size. The other quantities are unchecked. No measured shift was compared for B. No measured shift was compared for Ra.", "limits": "There is no silicon channel, gate metal or fixed charge, and the layer was put at the interface by hand. The potentials have no explicit long-range electrostatics. PET-MAD's energies favour large dipoles more than r²SCAN's do, so it probably exaggerates differences between layers. The slab's free faces can set its gap. The melt's height is fixed by an assumed volume for each oxide, which the added thickness mostly repeats.", "note": "This is one small glass. Its step scatters from glass to glass by 0.6 to 1.2 V, depending on the layer, so only the mean of many is a prediction. A state's shares are as the DFT code divides it among the atoms, and another division would give other shares.", "zero_of_the_shifts": "The blank only adds HfO₂ to HfO₂, which should shift nothing, yet its vacuum step lies 0.26 ± 0.05 V from that of the stack with no layer, for an unknown cause. So the zero of these shifts is unsure by about that much, and those from the blank were mostly more negative than the measured ones.", "threshold_shift_of_all_cells_V": {"mean": -0.933, "standard_error": 0.08, "cells": 128, "mean_from_the_stack_with_no_layer": -0.669}, "r2SCAN": {"vacuum_step_hafnia_less_silica_eV": -0.461, "slab_gap_eV": 3.916, "highest_filled_state_shares": {"Si": 0.0, "O": 0.93, "Hf": 0.04, "B": 0.0, "Ra": 0.02}, "lowest_empty_state_shares": {"Si": 0.11, "O": 0.65, "Hf": 0.05, "B": 0.02, "Ra": 0.17}, "threshold_shift_V": -1.019, "largest_force_left_eV_per_angstrom": 0.08, "dopants": {"B": {"effective_coordination_number": 2.93, "oxygen_bond_angstrom": 1.376, "share_of_its_oxygens_on_Si": 0.2, "share_of_its_oxygens_on_Hf": 0.6}, "Ra": {"effective_coordination_number": 4.92, "oxygen_bond_angstrom": 2.798, "share_of_its_oxygens_on_Si": 0.12, "share_of_its_oxygens_on_Hf": 0.94}}, "Si_O_Si_bridges": 46, "oxygens_on_one_Si": 4, "O_O_bonds": 0}, "structure_from_the_learned_potentials": {"cell_angstrom": [10.5, 10.5, 29.0], "elements": "Si O Si O O O O O O Si O O Si O O O Si O O O Si O O O Si O O O O O Si O Si Si Si Si Si Si O O O O O Si Si O O O Si O O Si O Si Si O O Si O Si O O O O Si O O O O O Si O O Hf O O O O O O O O Hf Hf O Hf O O Hf O O O O O O O O O Hf Hf Hf Hf Hf Hf Hf O Hf O O O O O Hf Hf Hf Hf O O O Hf O O O Hf O O O Hf O O O O O Hf Hf O O O O Hf O Hf O O O O O O B Ra B Ra O O B O O O Ra Ra O B", "tags": "001010011000010001111111000001010000111000110110110101100110010001101110211221221112112121212112221212111221111211212211222211222212122112121221111111111111111111", "positions_angstrom": [[4.132, 8.754, 5.709], [2.688, 8.373, 5.007], [1.682, 2.036, 12.833], [7.721, 10.191, 6.07], [8.348, 0.581, 13.292], [3.812, 10.216, 6.317], [1.936, 1.716, 5.827], [4.703, 1.876, 9.988], [1.604, 8.486, 11.658], [5.612, 3.394, 6.421], [0.353, 2.418, 7.917], [10.269, 0.332, 6.423], [8.254, 7.881, 8.244], [9.337, 2.679, 10.092], [8.756, 3.938, 7.679], [3.432, 5.638, 8.127], [9.342, 2.672, 8.51], [2.451, 0.225, 10.253], [1.957, 0.411, 12.752], [6.516, 3.753, 10.413], [4.611, 8.64, 10.464], [3.86, 4.292, 10.179], [8.85, 4.379, 11.832], [1.279, 6.596, 9.702], [0.407, 1.832, 6.379], [3.043, 1.366, 8.097], [9.001, 9.326, 8.227], [4.945, 4.82, 5.997], [0.233, 7.231, 5.328], [10.197, 6.889, 11.722], [9.237, 6.753, 5.767], [3.531, 7.716, 9.702], [8.638, 3.799, 6.052], [2.546, 6.866, 8.752], [3.883, 5.871, 6.572], [1.753, 7.31, 5.854], [1.266, 6.939, 11.285], [7.217, 4.079, 11.832], [4.79, 9.889, 9.401], [9.83, 2.774, 5.551], [2.514, 5.866, 5.677], [5.71, 3.415, 8.025], [0.934, 4.152, 10.609], [2.514, 4.321, 11.122], [7.04, 8.724, 5.851], [6.367, 5.3, 12.442], [3.989, 9.366, 11.816], [8.46, 1.379, 8.033], [5.156, 3.382, 9.595], [0.153, 2.406, 12.366], [4.424, 7.41, 6.597], [8.858, 7.749, 11.338], [5.634, 8.903, 5.047], [6.226, 6.962, 12.469], [10.104, 3.468, 11.258], [9.16, 6.843, 7.39], [8.917, 5.226, 5.339], [3.771, 0.695, 9.4], [8.305, 7.453, 9.83], [3.354, 1.25, 6.528], [6.888, 8.104, 7.372], [2.31, 5.797, 11.911], [7.098, 3.296, 5.755], [4.581, 2.198, 6.016], [8.854, 0.055, 7.182], [2.714, 2.967, 11.987], [7.136, 2.714, 12.795], [1.863, 7.658, 7.474], [7.824, 7.364, 12.515], [5.774, 7.666, 11.015], [2.453, 9.858, 11.627], [8.114, 7.74, 5.104], [9.199, 1.53, 23.939], [1.522, 3.24, 16.018], [8.1, 5.043, 20.338], [6.39, 1.527, 23.989], [9.2, 5.032, 23.936], [5.479, 1.693, 20.266], [1.46, 3.278, 22.177], [3.956, 8.528, 23.94], [3.906, 3.391, 15.994], [0.109, 5.101, 20.058], [1.752, 8.524, 18.451], [10.494, 10.276, 23.566], [8.18, 6.667, 18.18], [4.28, 3.346, 19.964], [3.95, 1.534, 23.935], [5.738, 8.91, 16.716], [7.828, 1.529, 22.466], [5.464, 4.982, 20.18], [3.991, 6.778, 21.98], [1.736, 5.187, 16.571], [9.206, 8.53, 23.939], [8.286, 3.563, 18.203], [2.25, 8.476, 16.524], [3.947, 5.032, 23.94], [6.389, 5.028, 23.99], [3.985, 3.285, 21.98], [6.909, 5.035, 18.702], [5.244, 6.779, 23.566], [6.818, 8.561, 18.267], [2.579, 5.03, 22.464], [9.537, 3.392, 19.79], [9.472, 6.871, 19.839], [4.372, 6.787, 19.886], [6.71, 3.279, 22.176], [10.497, 6.779, 23.561], [8.508, 9.726, 18.005], [5.672, 6.578, 18.207], [7.859, 1.342, 20.169], [0.566, 10.206, 18.411], [9.236, 3.278, 21.982], [1.614, 5.182, 18.641], [1.565, 1.426, 18.73], [7.827, 5.029, 22.465], [4.327, 10.242, 19.927], [9.239, 10.277, 21.982], [1.141, 5.029, 23.987], [5.355, 7.409, 13.679], [9.479, 10.082, 19.759], [1.14, 1.528, 23.993], [6.396, 8.53, 23.991], [6.714, 10.278, 22.174], [5.24, 3.279, 23.564], [1.569, 1.407, 16.732], [3.147, 3.273, 18.218], [6.715, 6.78, 22.179], [5.247, 10.277, 23.564], [1.464, 10.279, 22.177], [3.99, 10.276, 21.983], [8.096, 8.478, 20.301], [9.24, 6.78, 21.979], [2.936, 8.583, 20.279], [2.583, 8.53, 22.466], [2.576, 1.529, 22.466], [2.892, 1.604, 20.33], [2.877, 4.927, 20.306], [1.466, 6.781, 22.172], [0.169, 8.464, 20.099], [10.49, 3.278, 23.566], [2.006, 2.385, 14.322], [7.832, 8.529, 22.467], [1.147, 8.527, 23.989], [3.152, 10.397, 18.364], [3.001, 6.728, 18.464], [5.424, 8.514, 19.856], [0.416, 6.837, 18.221], [6.187, 0.128, 18.838], [8.402, 10.402, 12.015], [8.638, 1.547, 16.297], [4.225, 3.422, 17.268], [4.225, 6.635, 15.818], [7.529, 0.74, 11.317], [0.618, 3.329, 18.317], [7.57, 1.476, 12.502], [5.438, 3.587, 17.935], [10.151, 3.575, 15.535], [9.116, 9.356, 11.595], [9.892, 6.159, 15.791], [3.656, 10.452, 15.708], [10.391, 1.529, 19.961], [6.597, 1.089, 19.716]]}, "structure_after_r2SCAN": {"cell_angstrom": [10.5, 10.5, 29.0], "elements": "Si O Si O O O O O O Si O O Si O O O Si O O O Si O O O Si O O O O O Si O Si Si Si Si Si Si O O O O O Si Si O O O Si O O Si O Si Si O O Si O Si O O O O Si O O O O O Si O O Hf O O O O O O O O Hf Hf O Hf O O Hf O O O O O O O O O Hf Hf Hf Hf Hf Hf Hf O Hf O O O O O Hf Hf Hf Hf O O O Hf O O O Hf O O O Hf O O O O O Hf Hf O O O O Hf O Hf O O O O O O B Ra B Ra O O B O O O Ra Ra O B", "tags": "001010011000010001111111000001010000111000110110110101100110010001101110211221221112112121212112221212111221111211212211222211222212122112121221111111111111111111", "positions_angstrom": [[4.132, 8.754, 5.709], [2.688, 8.373, 5.007], [1.61, 2.085, 12.955], [7.721, 10.191, 6.07], [8.226, 0.547, 13.247], [3.812, 10.216, 6.317], [1.936, 1.716, 5.827], [4.69, 1.884, 9.99], [1.527, 8.532, 11.627], [5.612, 3.394, 6.421], [0.353, 2.418, 7.917], [10.269, 0.332, 6.423], [8.254, 7.881, 8.244], [9.354, 2.645, 10.087], [8.756, 3.938, 7.679], [3.432, 5.638, 8.127], [9.342, 2.672, 8.51], [2.421, 0.275, 10.273], [1.905, 0.463, 12.783], [6.494, 3.778, 10.373], [4.559, 8.637, 10.525], [3.809, 4.267, 10.206], [8.812, 4.383, 11.761], [1.259, 6.604, 9.672], [0.407, 1.832, 6.379], [3.043, 1.366, 8.097], [9.001, 9.326, 8.227], [4.945, 4.82, 5.997], [0.233, 7.231, 5.328], [10.141, 6.902, 11.656], [9.237, 6.753, 5.767], [3.514, 7.714, 9.707], [8.638, 3.799, 6.052], [2.546, 6.866, 8.752], [3.883, 5.871, 6.572], [1.753, 7.31, 5.854], [1.208, 6.974, 11.251], [7.189, 4.078, 11.803], [4.753, 9.885, 9.451], [9.83, 2.774, 5.551], [2.514, 5.866, 5.677], [5.71, 3.415, 8.025], [0.923, 4.126, 10.606], [2.474, 4.326, 11.172], [7.04, 8.724, 5.851], [6.34, 5.28, 12.419], [3.904, 9.375, 11.845], [8.46, 1.379, 8.033], [5.127, 3.392, 9.598], [0.105, 2.444, 12.405], [4.424, 7.41, 6.597], [8.777, 7.739, 11.339], [5.634, 8.903, 5.047], [6.167, 6.929, 12.56], [10.082, 3.467, 11.258], [9.16, 6.843, 7.39], [8.917, 5.226, 5.339], [3.752, 0.701, 9.424], [8.233, 7.445, 9.816], [3.354, 1.25, 6.528], [6.888, 8.104, 7.372], [2.238, 5.831, 11.89], [7.098, 3.296, 5.755], [4.581, 2.198, 6.016], [8.854, 0.055, 7.182], [2.661, 3.047, 12.147], [7.087, 2.702, 12.726], [1.863, 7.658, 7.474], [7.765, 7.355, 12.524], [5.689, 7.663, 11.115], [2.384, 9.91, 11.651], [8.114, 7.74, 5.104], [8.875, 1.576, 24.219], [1.295, 3.326, 16.179], [7.785, 5.102, 20.627], [6.066, 1.574, 24.269], [8.876, 5.079, 24.216], [5.151, 1.754, 20.545], [1.136, 3.325, 22.457], [3.631, 8.575, 24.22], [3.661, 3.339, 16.262], [-0.201, 5.186, 20.35], [1.399, 8.6, 18.699], [10.17, 10.323, 23.845], [7.86, 6.708, 18.462], [3.959, 3.398, 20.242], [3.626, 1.581, 24.215], [5.441, 8.933, 16.963], [7.503, 1.576, 22.746], [5.151, 5.025, 20.486], [3.667, 6.824, 22.26], [1.525, 5.223, 16.853], [8.882, 8.577, 24.219], [7.969, 3.588, 18.512], [1.788, 8.554, 16.767], [3.623, 5.079, 24.22], [6.065, 5.074, 24.27], [3.661, 3.332, 22.26], [6.603, 5.075, 18.996], [4.92, 6.826, 23.846], [6.476, 8.611, 18.541], [2.255, 5.077, 22.744], [9.238, 3.474, 20.072], [9.146, 6.932, 20.112], [4.051, 6.831, 20.156], [6.386, 3.326, 22.456], [10.173, 6.826, 23.841], [8.164, 9.777, 18.3], [5.35, 6.622, 18.509], [7.517, 1.338, 20.468], [0.206, 10.292, 18.664], [8.912, 3.324, 22.262], [1.293, 5.261, 18.902], [1.231, 1.501, 18.983], [7.503, 5.076, 22.745], [3.962, 10.294, 20.2], [8.915, 10.324, 22.262], [0.816, 5.076, 24.267], [5.331, 7.27, 13.829], [9.133, 10.148, 20.036], [0.816, 1.575, 24.273], [6.072, 8.577, 24.271], [6.389, 10.325, 22.453], [4.915, 3.326, 23.843], [1.102, 1.521, 16.95], [2.845, 3.199, 18.476], [6.391, 6.827, 22.459], [4.923, 10.324, 23.844], [1.139, 10.326, 22.457], [3.666, 10.322, 22.262], [7.767, 8.528, 20.592], [8.916, 6.827, 22.259], [2.598, 8.657, 20.562], [2.258, 8.577, 22.746], [2.252, 1.576, 22.746], [2.545, 1.642, 20.613], [2.559, 4.969, 20.556], [1.142, 6.828, 22.451], [-0.162, 8.534, 20.352], [10.166, 3.324, 23.846], [1.818, 2.381, 14.477], [7.508, 8.576, 22.747], [0.823, 8.574, 24.268], [2.793, 10.462, 18.617], [2.677, 6.82, 18.74], [5.07, 8.566, 20.132], [0.091, 6.889, 18.503], [5.829, 0.155, 19.134], [8.295, 10.383, 11.982], [8.686, 1.546, 16.669], [3.926, 3.412, 17.551], [3.935, 6.771, 16.145], [7.448, 0.725, 11.248], [0.305, 3.409, 18.625], [7.497, 1.459, 12.44], [5.096, 3.687, 18.241], [9.972, 3.712, 15.686], [9.027, 9.347, 11.564], [9.669, 6.338, 16.121], [3.288, 10.587, 15.994], [10.059, 1.596, 20.225], [6.255, 1.113, 20.005]]}, "run_times": ["melt and quench of 2 cells with the learned potential PET-MAD, 64 runs (162 atoms): 3,363 to 5,382 s each on 4 vCPUs (AMD EPYC).", "r²SCAN relaxation, 128 runs (162 atoms): 277 to 1,927 s each on 16 vCPUs (AMD EPYC, Intel Xeon).", "HSE06 single point, 4 runs (162 atoms): 402 to 919 s each on 16 vCPUs (AMD EPYC, Intel Xeon)."]}